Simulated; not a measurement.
{"formula": "Li3PO4", "space_group": "Pnma", "property": "effective masses", "method": {"name": "r²SCAN without spin–orbit coupling or phonons, as the bare bands' conductivity masses, averaged over each edge's carriers at 300 K", "program": "The DFT code and BoltzTraP2 26.3.1", "known_error": "We have no test on bands as narrow as its holes', whose masses depend strongly on the functional, and whose real carriers often hop as small polarons, while in our tests the electrons' masses of 12 semiconductors were 8% off HSE06's."}, "notes": ["A carrier's mass is the harmonic mean over directions.", "The distance to the next band is the least at one k-point, among the states within 0.1 eV of the edge.", "The remaining notes are on the crystal's structure and ground state.", "The gap in r²SCAN is typically 20 to 30% too narrow, by our tests."], "caution": "Some of these results are doubtful; see the notes after them.", "values": {"electron_mass_mₑ": 0.64, "electron_masses_by_direction_mₑ": {"along a": 0.61, "along b": 0.62, "along c": 0.69}, "electron_density_of_states_mass_mₑ": 0.63, "effective_density_of_conduction_states_at_300_K_per_cm3": 1.3e+19, "conduction_bottom_at": "Γ", "distance_to_the_next_conduction_band_eV": 1.08, "hole_mass_mₑ": 7.2, "hole_masses_by_direction_mₑ": {"along b": 5.2, "along c": 6.6, "along a": 13}, "hole_density_of_states_mass_mₑ": 17, "effective_density_of_valence_states_at_300_K_per_cm3": 1.7e+21, "valence_top_at": "Γ", "distance_to_the_next_valence_band_eV": 0.0}, "structure": {"cell": {"a": 10.444, "b": 6.092, "c": 4.906}, "sites": [["Li", "4c", 0.076, 0.25, 0.2024], ["Li", "8d", 0.1639, 0.5018, 0.8033], ["P", "4c", 0.4118, 0.25, 0.8089], ["O", "4c", 0.051, 0.25, 0.7951], ["O", "4c", 0.4109, 0.25, 0.1241], ["O", "8d", 0.1586, 0.5428, 0.2053]], "relaxed_in": "r²SCAN", "starting_structure": "a measured one from the Crystallography Open Database"}, "ground_state": {"method": "r²SCAN", "program": "dft", "energy_above_hull_meV_per_atom": 0, "magnetic_order": "none"}, "notes_on_the_results": {"notes": ["A check of the slopes at some points suggests that the interpolation makes the holes about 11% too heavy."]}, "run_times": {"this_property": ["r²SCAN single point with band energies, 5 runs (32 atoms, 36 k-points): from 10 s (bands at 42 k-points) to 24 s (bands at 320 k-points) on 16 vCPUs (AMD EPYC), summing to 95 s.", "BoltzTraP2, band interpolation and Boltzmann transport (32 atoms, 11 bands, 506 irreducible k-points): 8 s on 4 vCPUs (AMD EPYC).", "Together these used 26 vCPU-minutes."]}}